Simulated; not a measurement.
{"material": "amorphous SiO₂/largely crystalline HfO₂ with an oxide layer of 75% C and 25% Al", "family": "dipole layers between amorphous silica and largely crystalline hafnia", "design": {"dopant": "C", "codopant": "Al", "share": 25}, "added_cations_1e14_per_cm2": {"Al": 1.81, "C": 5.44}, "method": "Learned potentials made this structure. NEP89 quenched the two films, and PET-MAD relaxed them, and then, with every mass set to 25 u, melted the middle of the stack at 5000 K, held it at 3200 K for 4.5 ps, cooled it to 1400 K in 9 ps and then to 100 K, and relaxed it. r²SCAN at 500 eV (PAW, Γ point, dipole correction) then relaxed it for up to 12 steps, towards 0.12 eV/Å. Atoms tagged 0 stayed where the potentials put them, and those tagged 2 moved as one body. The undoped stacks' and crystalline oxides' values were calculated beforehand in the DFT code, with the same PAW files. A threshold shift is the vacuum step of a blank, which is the same stack with a layer of HfO₂, less this stack's. In trials with C alone, no chain of bonds joined the silica to the hafnia in 12 of 16 cells. The shift of such a cell is that of two separate faces with the oxide between them, and not of a bonded gate stack. About half of the carbon was free CO₂.", "check_against_measurements": "This method missed its check: for six elements, differences between mean shifts were 0.32 V off, where 0.25 was allowed and predicting no change gives 0.44. That supports a large change's direction, and not its size. The other quantities are unchecked. Measured with Al alone, in other stacks: +40 mV for each 10¹⁴/cm² (Suarez-Segovia et al., IEEE Electron Device Letters), and +0.12 V for 0.56 nm of its oxide (Zheng et al., IEEE Transactions on Electron Devices, 2022). No measured shift was compared for C.", "limits": "There is no silicon channel, gate metal or fixed charge, and the layer was put at the interface by hand. The potentials have no explicit long-range electrostatics. PET-MAD's energies favour large dipoles more than r²SCAN's do, so it probably exaggerates differences between layers. The slab's free faces can set its gap. The melt's height is fixed by an assumed volume for each oxide, which the added thickness mostly repeats.", "note": "This is one small glass. Its step scatters from glass to glass by 0.6 to 1.2 V, depending on the layer, so only the mean of many is a prediction. A state's shares are as the DFT code divides it among the atoms, and another division would give other shares.", "zero_of_the_shifts": "The blank only adds HfO₂ to HfO₂, which should shift nothing, yet its vacuum step lies 0.26 ± 0.05 V from that of the stack with no layer, for an unknown cause. So the zero of these shifts is unsure by about that much, and those from the blank were mostly more negative than the measured ones.", "threshold_shift_of_all_cells_V": {"mean": -0.354, "standard_error": 0.119, "cells": 121, "mean_from_the_stack_with_no_layer": -0.088}, "r2SCAN": {"vacuum_step_hafnia_less_silica_eV": -1.446, "slab_gap_eV": 4.268, "highest_filled_state_shares": {"O": 0.93, "Si": 0.0, "Hf": 0.07, "C": 0.0, "Al": 0.0}, "lowest_empty_state_shares": {"O": 0.39, "Si": 0.0, "Hf": 0.58, "C": 0.03, "Al": 0.0}, "threshold_shift_V": 0.471, "largest_force_left_eV_per_angstrom": 0.284, "dopants": {"Al": {"effective_coordination_number": 3.63, "oxygen_bond_angstrom": 1.76, "share_of_its_oxygens_on_Si": 0.25, "share_of_its_oxygens_on_Hf": 0.38}, "C": {"effective_coordination_number": 2.32, "oxygen_bond_angstrom": 1.201, "share_of_its_oxygens_on_Si": 0.0, "share_of_its_oxygens_on_Hf": 0.36}}, "Si_O_Si_bridges": 47, "oxygens_on_one_Si": 2, "O_O_bonds": 0}, "structure_from_the_learned_potentials": {"cell_angstrom": [10.5, 10.5, 30.0], "elements": "O O O O O O Si O Si Si Si O O O O O Si Si Si O O O O O O Si Si Si O O O Si O O O O Si O O O O Si O O O O Si Si O O Si Si O O Si O O O O O Si Si Si Si O O O Si O O O Si O O Hf O O Hf O Hf O O O Hf O Hf O O O O Hf O Hf Hf Hf Hf O O O O O O Hf O O O Hf O Hf O O O O Hf O O Hf Hf O O O Hf O O Hf O Hf O O O Hf Hf O O O Hf Hf O O O O Hf O O O O O C Al O O O O O C O O C O O O O Al C O C C", "tags": "10111001101101000101001001100010000101111001000010001111001111100101010121112212222122111221211121121122211112112222121221122112211122122111222111111111111111111111111", "positions_angstrom": [[7.852, 2.64, 9.834], [5.072, 6.774, 6.543], [5.784, 5.878, 9.913], [7.961, 4.326, 11.803], [1.398, 8.325, 11.831], [7.881, 7.636, 6.206], [1.552, 8.604, 6.548], [5.808, 8.497, 10.65], [4.195, 5.613, 9.806], [4.148, 9.952, 6.38], [8.18, 0.023, 11.755], [3.52, 6.989, 10.37], [2.979, 3.093, 6.45], [3.607, 2.238, 12.44], [3.766, 5.393, 8.272], [9.77, 1.144, 8.637], [4.413, 2.364, 6.681], [5.578, 8.912, 12.196], [8.202, 1.289, 9.041], [3.809, 4.253, 10.619], [1.189, 4.68, 8.032], [5.832, 3.13, 6.373], [1.838, 0.326, 12.201], [2.469, 7.542, 7.412], [9.342, 5.638, 5.484], [2.113, 7.012, 11.206], [3.418, 0.685, 11.932], [9.357, 4.074, 5.931], [6.7, 7.83, 8.397], [0.802, 9.751, 7.412], [1.135, 6.464, 10.035], [0.252, 5.694, 8.893], [4.373, 0.968, 5.833], [9.897, 6.681, 7.892], [2.63, 5.498, 5.95], [7.97, 6.887, 10.711], [3.447, 0.871, 8.834], [8.082, 1.599, 12.23], [0.661, 9.872, 9.976], [5.872, 2.837, 11.568], [9.58, 6.004, 12.663], [7.42, 2.819, 6.653], [1.883, 1.278, 8.651], [4.698, 4.768, 12.988], [0.444, 3.66, 5.843], [4.423, 2.023, 8.27], [1.805, 4.212, 6.575], [0.62, 0.262, 8.651], [7.056, 9.614, 12.531], [3.784, 10.035, 7.973], [9.432, 7.019, 6.352], [6.34, 7.835, 6.82], [4.434, 10.049, 12.526], [9.665, 5.053, 9.957], [6.598, 7.288, 9.92], [3.944, 6.38, 14.907], [8.34, 2.939, 5.245], [7.462, 1.465, 7.586], [5.109, 7.519, 12.919], [3.759, 0.623, 10.368], [4.481, 3.55, 11.936], [8.837, 5.596, 11.261], [4.087, 6.267, 13.351], [3.541, 6.37, 6.998], [8.438, 3.956, 7.329], [7.907, 0.066, 10.113], [2.795, 9.296, 5.675], [7.46, 2.866, 11.38], [5.598, 9.187, 6.255], [9.711, 10.014, 12.114], [0.24, 7.899, 5.809], [0.742, 9.774, 11.574], [7.766, 3.127, 22.737], [3.655, 4.783, 21.132], [1.929, 6.706, 20.612], [8.103, 5.976, 15.416], [7.766, 10.128, 22.737], [3.928, 1.373, 23.234], [3.91, 3.108, 19.19], [1.262, 6.622, 24.329], [7.81, 1.375, 24.694], [10.294, 6.624, 22.935], [10.293, 3.124, 22.937], [7.582, 3.234, 20.636], [2.557, 4.873, 24.705], [1.262, 3.122, 24.33], [8.385, 8.36, 20.948], [7.993, 9.604, 15.674], [1.142, 4.771, 20.829], [7.809, 4.875, 24.692], [6.517, 3.122, 24.324], [1.085, 8.544, 20.813], [9.18, 4.874, 23.221], [4.824, 1.207, 19.407], [2.347, 3.122, 20.576], [7.727, 10.218, 20.45], [0.116, 1.373, 24.75], [8.329, 5.852, 18.657], [3.436, 10.239, 19.035], [5.37, 1.372, 24.755], [8.899, 3.1, 19.102], [1.327, 3.457, 13.622], [1.263, 10.122, 24.33], [0.116, 4.874, 24.751], [2.516, 6.626, 22.748], [6.466, 1.559, 20.526], [10.115, 1.554, 19.442], [6.446, 3.751, 18.648], [7.152, 5.556, 17.067], [10.292, 10.122, 22.938], [6.366, 4.833, 20.853], [3.715, 1.358, 21.117], [5.04, 10.123, 22.942], [6.516, 6.622, 24.323], [2.557, 1.376, 24.706], [5.369, 8.372, 24.755], [4.807, 5.048, 19.493], [9.18, 1.373, 23.222], [1.173, 1.226, 20.662], [2.515, 3.127, 22.746], [7.767, 6.627, 22.736], [7.672, 6.51, 20.543], [0.539, 6.599, 19.212], [2.557, 8.375, 24.703], [3.929, 8.372, 23.232], [5.979, 6.951, 19.552], [4.551, 8.366, 19.079], [5.37, 4.873, 24.754], [7.809, 8.374, 24.691], [9.277, 3.681, 14.517], [2.295, 10.023, 20.744], [10.299, 4.826, 19.201], [0.115, 8.372, 24.752], [5.041, 3.123, 22.942], [4.065, 8.116, 17.231], [6.517, 10.122, 24.324], [9.18, 8.373, 23.221], [8.97, 4.907, 21.035], [6.011, 9.839, 19.416], [3.706, 8.437, 21.046], [5.041, 6.622, 22.94], [3.928, 4.872, 23.233], [2.515, 10.129, 22.747], [3.401, 6.526, 19.23], [0.054, 4.899, 17.046], [4.588, 0.24, 15.496], [2.624, 6.274, 12.575], [3.482, 0.567, 15.591], [9.461, 5.705, 14.367], [8.999, 10.494, 18.961], [5.934, 1.84, 17.613], [0.722, 3.017, 11.428], [7.045, 7.976, 17.017], [2.058, 5.834, 16.803], [0.893, 5.579, 16.358], [8.953, 1.445, 21.114], [9.807, 1.946, 15.955], [7.524, 8.796, 16.337], [5.127, 5.572, 17.323], [0.978, 3.081, 18.982], [2.376, 0.911, 15.69], [7.052, 3.489, 16.562], [3.739, 6.532, 16.593], [1.042, 3.231, 12.52], [0.524, 5.984, 15.173], [6.465, 2.97, 17.574], [9.553, 2.819, 15.26]]}, "structure_after_r2SCAN": {"cell_angstrom": [10.5, 10.5, 30.0], "elements": "O O O O O O Si O Si Si Si O O O O O Si Si Si O O O O O O Si Si Si O O O Si O O O O Si O O O O Si O O O O Si Si O O Si Si O O Si O O O O O Si Si Si Si O O O Si O O O Si O O Hf O O Hf O Hf O O O Hf O Hf O O O O Hf O Hf Hf Hf Hf O O O O O O Hf O O O Hf O Hf O O O O Hf O O Hf Hf O O O Hf O O Hf O Hf O O O Hf Hf O O O Hf Hf O O O O Hf O O O O O C Al O O O O O C O O C O O O O Al C O C C", "tags": "10111001101101000101001001100010000101111001000010001111001111100101010121112212222122111221211121121122211112112222121221122112211122122111222111111111111111111111111", "positions_angstrom": [[7.851, 2.64, 9.834], [5.072, 6.774, 6.543], [5.768, 5.891, 9.923], [7.995, 4.334, 11.797], [1.422, 8.345, 11.829], [7.881, 7.636, 6.206], [1.552, 8.604, 6.548], [5.81, 8.518, 10.63], [4.185, 5.623, 9.806], [4.148, 9.952, 6.38], [8.188, 0.028, 11.752], [3.498, 7.008, 10.336], [2.979, 3.093, 6.45], [3.615, 2.259, 12.436], [3.766, 5.393, 8.272], [9.77, 1.144, 8.637], [4.413, 2.364, 6.681], [5.579, 8.932, 12.176], [8.202, 1.289, 9.041], [3.811, 4.265, 10.62], [1.189, 4.68, 8.032], [5.832, 3.13, 6.373], [1.832, 0.355, 12.187], [2.469, 7.542, 7.412], [9.342, 5.638, 5.484], [2.096, 7.024, 11.181], [3.412, 0.709, 11.933], [9.357, 4.074, 5.931], [6.7, 7.83, 8.397], [0.802, 9.751, 7.412], [1.103, 6.497, 10.022], [0.252, 5.694, 8.893], [4.373, 0.968, 5.833], [9.897, 6.681, 7.892], [2.63, 5.498, 5.95], [7.971, 6.882, 10.655], [3.447, 0.871, 8.834], [8.084, 1.603, 12.226], [0.665, 9.874, 9.975], [5.885, 2.868, 11.574], [9.614, 6.093, 12.543], [7.42, 2.819, 6.653], [1.883, 1.278, 8.651], [4.693, 4.789, 12.992], [0.444, 3.66, 5.843], [4.423, 2.023, 8.27], [1.805, 4.212, 6.575], [0.62, 0.262, 8.651], [7.062, 9.611, 12.521], [3.784, 10.035, 7.973], [9.432, 7.019, 6.352], [6.34, 7.835, 6.82], [4.446, 10.079, 12.522], [9.672, 5.014, 9.923], [6.588, 7.294, 9.912], [3.841, 6.472, 14.836], [8.34, 2.939, 5.245], [7.462, 1.465, 7.586], [5.089, 7.531, 12.867], [3.761, 0.629, 10.369], [4.488, 3.569, 11.936], [8.844, 5.599, 11.202], [4.058, 6.289, 13.303], [3.541, 6.37, 6.998], [8.438, 3.956, 7.329], [7.91, 0.068, 10.113], [2.795, 9.296, 5.675], [7.473, 2.876, 11.383], [5.598, 9.187, 6.255], [9.714, 10.011, 12.11], [0.24, 7.899, 5.809], [0.748, 9.788, 11.572], [7.572, 3.492, 22.48], [3.46, 5.182, 20.87], [1.797, 7.05, 20.347], [8.015, 6.249, 15.209], [7.571, 10.493, 22.481], [3.733, 1.739, 22.978], [3.754, 3.47, 18.961], [1.068, 6.988, 24.073], [7.615, 1.741, 24.438], [10.1, 6.99, 22.679], [10.099, 3.489, 22.681], [7.424, 3.588, 20.384], [2.362, 5.238, 24.449], [1.068, 3.488, 24.073], [8.223, 8.731, 20.703], [8.429, 9.759, 15.625], [0.968, 5.128, 20.601], [7.615, 5.24, 24.436], [6.322, 3.487, 24.067], [0.925, 8.884, 20.552], [8.985, 5.239, 22.965], [4.658, 1.558, 19.17], [2.175, 3.475, 20.32], [7.562, 10.585, 20.2], [-0.078, 1.738, 24.493], [8.183, 6.192, 18.432], [3.281, 10.586, 18.788], [5.176, 1.737, 24.499], [8.744, 3.456, 18.849], [1.5, 3.439, 14.06], [1.068, 10.487, 24.073], [-0.079, 5.239, 24.495], [2.322, 6.992, 22.492], [6.294, 1.918, 20.288], [9.941, 1.9, 19.151], [6.299, 4.062, 18.425], [7.032, 5.884, 16.849], [10.098, 10.488, 22.682], [6.209, 5.192, 20.621], [3.531, 1.715, 20.861], [4.846, 10.488, 22.686], [6.322, 6.987, 24.066], [2.362, 1.741, 24.45], [5.175, 8.737, 24.498], [4.673, 5.398, 19.271], [8.985, 1.738, 22.966], [0.991, 1.568, 20.384], [2.32, 3.493, 22.49], [7.573, 6.992, 22.48], [7.508, 6.882, 20.309], [0.404, 6.942, 18.945], [2.363, 8.74, 24.447], [3.734, 8.738, 22.976], [5.824, 7.339, 19.354], [4.403, 8.74, 18.829], [5.175, 5.238, 24.498], [7.614, 8.74, 24.435], [9.294, 3.909, 14.507], [2.111, 10.374, 20.486], [10.146, 5.178, 18.993], [-0.079, 8.737, 24.495], [4.846, 3.488, 22.686], [3.973, 8.456, 16.966], [6.322, 10.487, 24.068], [8.986, 8.738, 22.965], [8.8, 5.264, 20.789], [5.852, 10.206, 19.175], [3.529, 8.78, 20.785], [4.846, 6.987, 22.684], [3.733, 5.238, 22.977], [2.32, 10.494, 22.491], [3.262, 6.884, 18.93], [-0.09, 5.2, 16.829], [5.543, -0.145, 15.329], [2.604, 6.237, 12.515], [4.412, 0.116, 15.282], [9.403, 5.939, 14.238], [8.805, 10.85, 18.694], [5.76, 2.173, 17.366], [0.849, 3.308, 11.832], [7.08, 8.304, 16.838], [1.925, 6.126, 16.685], [0.789, 5.882, 16.187], [8.79, 1.806, 20.842], [9.719, 2.333, 16.155], [7.761, 9.04, 16.224], [5.028, 5.902, 17.166], [0.83, 3.442, 18.74], [3.296, 0.427, 15.207], [6.921, 3.81, 16.343], [3.604, 6.827, 16.487], [1.192, 3.369, 12.939], [0.465, 6.301, 14.998], [6.315, 3.294, 17.343], [9.515, 3.145, 15.369]]}, "run_times": ["melt and quench of 2 cells with the learned potential PET-MAD, 64 runs (167 atoms): 2,160 to 5,905 s each on 4 vCPUs (AMD EPYC, Intel Xeon).", "r²SCAN relaxation, 125 runs (167 atoms): 148 to 845 s each on 16 vCPUs (AMD EPYC, Intel Xeon).", "HSE06 single point, 4 runs (167 atoms): 375 to 515 s each on 16 vCPUs (AMD EPYC)."]}